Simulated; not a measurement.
{"formula": "Nd3AlC", "space_group": "Pm-3m", "property": "Bader charges", "method": {"name": "r²SCAN, with Bader's analysis of the density", "program": "our DFT code", "known_error": "In our tests on ten compounds of lanthanides with 4f in the core, our DFT code's charge on the lanthanide was 0.03 to 0.08 e higher than VASP's, and no other element's differed by more."}, "notes": ["A Bader charge is not an oxidation state: in a salt it's usually smaller, and in an alloy it also counts how the atoms share the space.", "Our own script averages the atoms' charges, and gives any maximum of the density on a bond between two like atoms of a non-metal or metalloid to those atoms.", "Electrons between the atoms, as in an electride, count as an atom's unless the density has a maximum there.", "The remaining notes are on the crystal's structure and ground state.", "Nd is calculated as trivalent, with its 4f electrons held in the core, so their moment and levels are left out. Its PAW file is pslibrary's, regenerated with an added f projector that was set by agreement with VASP."], "structure": {"cell": {"a": 5.101}, "sites": [["Nd", "3c", 0, 0.5, 0.5], ["Al", "1a", 0, 0, 0], ["C", "1b", 0.5, 0.5, 0.5]], "relaxed_in": "r²SCAN", "starting_structure": "a calculated one from the Materials Project"}, "values": {"mean_charges_e": {"Nd": 1.32, "Al": -1.95, "C": -2.03}, "mean_basin_volumes_Å3": {"Nd": 23.5, "Al": 44.4, "C": 17.9}}, "ground_state": {"method": "r²SCAN", "program": "our DFT code", "energy_above_hull_meV_per_atom": 9, "magnetic_order_without_4f_moments": "none"}, "run_times": {"this_property": ["Our DFT code, r²SCAN single point with Bader charges (5 atoms, 686 k-points): 12 s on 4 vCPUs (AMD EPYC)."]}}